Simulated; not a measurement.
{"formula": "YPd5Al2", "space_group": "I4/mmm", "property": "dilute substitutional solute", "of": {"solute": "Ni"}, "method": {"name": "r²SCAN supercell, relaxed in a fixed cell and corrected for its strain", "program": "dft", "known_error": "In pure non-magnetic metals, plain r²SCAN missed 22 measured heats of solution by 0.13 eV on average and up to 0.5, 32 changes of volume by 0.6 Å³ and up to 3.8, with transition metals' the worst, and 18 bindings with a vacancy by 0.07 eV and up to 0.2, and all three heats at saturation were 0.3 to 0.7 eV too high; no compound was checked."}, "notes": ["One atom of Ni took the place of one of Pd or Al or Y in a supercell of 72 atoms that repeats every 11.5 Å, and the atoms were relaxed in the fixed cell. Each of four unlike sites was calculated.", "An element's sites are numbered in the order in which the structure lists them."], "caution": "Some of these results are doubtful; see the notes after them.", "values": {"replaces": "Pd", "site": ["Pd", "8g", 0, 0.5, 0.1448], "heat_of_solution_from_its_element_eV": -0.02, "chemical_potential_of_the_replaced_atom_for_that_heat_from_its_element_eV": -0.94, "heat_of_solution_at_saturation_eV": 0.29, "change_of_volume_Å3_per_solute_atom": -3.8}, "structure": {"cell": {"a": 4.111, "c": 14.871}, "sites": [["Y", "2a", 0, 0, 0], ["Pd", "2b", 0, 0, 0.5], ["Pd", "8g", 0, 0.5, 0.1448], ["Al", "4e", 0, 0, 0.2533]], "relaxed_in": "r²SCAN", "starting_structure": "a calculated one from the Materials Project"}, "ground_state": {"method": "r²SCAN", "program": "dft", "energy_above_hull_meV_per_atom": 0, "magnetic_order": "none"}, "notes_on_the_results": {"notes": ["Those differ slightly, which adds to the error of any difference between the runs, and can by itself fail a check.", "Its heat of solution on Pd2 is −0.02 eV, counted from ferromagnetic fcc Ni (space group Fm-3m). That is for the growth of the host that favours the solute most, with a chemical potential, counted from the element at 0 K, of −0.94 eV for Pd, in equilibrium with solid YPd₃Al₂ from OQMD. The heat would be 0.37 eV on Pd1, 0.57 eV on Al and 1.62 eV on Y, in the growth that favours each. So those differences needn't be site preferences. The Ni prefers the site of Pd2 to that of Al by 1.24 eV where the host is grown poorest in Pd, and the site of Pd2 to that of Al by 0.11 eV where it is poorest in Al or Y. At saturation the heat on Pd2 is 0.29 eV, with chemical potentials, counted from the elements at 0 K, of −0.21 eV for Ni and −0.84 eV for Pd, in equilibrium with solid Y₄Pd₁₂Al (structure by analogy), solid NiAl from the Materials Project and solid Ni₅Al₃ from the Materials Project. That heat depends on how stable solid Y₄Pd₁₂Al really is, for which only a predicted structure was used. The higher the heat at saturation, the less dissolves.", "With the Ni on Pd2, relaxing moves the nearest atoms: 4 Al by 0.05 Å inwards; 6 Pd by 0.03 Å inwards; 2 Y by 0.03 Å inwards. The Ni ends 0.04 Å off the site, and as nearest neighbours has 4 Al at 2.48 to 2.54 Å, 6 Pd at 2.88 to 2.97 Å and 2 Y at 2.98 Å. By the cell's stress and the host's bulk modulus, each atom of Ni would shrink the crystal by 3.8 Å³, or 24% of a mean atom's volume. The Ni has next to no moment.", "On Pd1 the Ni would change the volume by −3.1 Å³, has next to no moment, and has 4 Y at 2.88 Å and 8 Pd at 2.95 Å. On Al it would change the volume by −2.9 Å³, has a moment of 0.71 μB, and has 8 Pd at 2.59 to 2.63 Å and 4 Al at 2.81 Å. On Y it would change the volume by −10.8 Å³, has a moment of 1.26 μB, and has 12 Pd at 2.83 to 2.91 Å.", "No site between the atoms was calculated. Each cell was relaxed again after the Ni had been pushed 0.3 Å off its place, so that no symmetry could hold it. That lowered the cell's energy by 0.07 eV for the lone Ni on Y, and the results above are for that form. A lower form may still have been missed. Zero-point motion and the entropy of vibrations are left out."]}, "run_times": {"this_property": ["Choice of a supercell: 2 s on 16 vCPUs (Intel Xeon).", "r²SCAN single point, 3 runs (8 atoms, 1,125 k-points): 14 to 25 s each on 4 vCPUs, summing to 55 s.", "r²SCAN single point, 7 runs (72 atoms): from 31 s to 5.1 min (both of those: 16 k-points, spin-polarised) on 16 vCPUs (AMD EPYC), summing to 18 min.", "r²SCAN single point (72 atoms, 5×5×5 k-mesh, spin-polarised): 20 min on 32 vCPUs (AMD EPYC).", "r²SCAN relaxation in a fixed cell, 18 runs (72 atoms, 16 k-points): from 24 s (4 steps) to 7.2 min (spin-polarised, 5 steps) on 16 vCPUs (AMD EPYC), summing to 30 min.", "r²SCAN single point, 2 runs (72 atoms, spin-polarised): 3.1 min (16 k-points) and 14 min (5×5×5 k-mesh) on 16 vCPUs (AMD EPYC).", "r²SCAN relaxation in a fixed cell (72 atoms, 16 k-points, spin-polarised, 3 steps): 4.2 min on 16 vCPUs (AMD EPYC).", "Together these used 29 vCPU-hours.", "Its runs, timed or not, include those on the perfect crystal, but not any shared ones behind its elements' energies and its competing phases."]}}